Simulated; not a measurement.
{"formula": "Au4BiSb", "space_group": "F-43m", "property": "relaxed structure and formation energy", "method": {"name": "r²SCAN", "program": "dft", "known_error": "On compounds other than oxides and halides in our tests, it missed measured formation enthalpies by 0.06 eV per atom and volumes by 1.6% on average. Its competing phases and elements may have used any of our builds. Put on one zero, their energies agreed within 0.13 meV per atom in nine of ten, but about one magnetic run in fifty ended in another state."}, "notes": ["A learned potential took the relaxation's first steps, and DFT finished it. No distortion of lower symmetry was looked for, except any that an order of spins or orbitals brings, so the crystal may be unstable against one.", "The values with spin–orbit coupling rest on a further run, with no atom moved. All the others leave it out. In our tests on four compounds of Pb, formation energies lay 0.12 eV per atom below measured enthalpies on average without the coupling, and 0.03 below with it.", "The hull is built from a list of measured and predicted phases of these elements, in the same method. Most of those were relaxed by a learned potential and then loosely by DFT, which in a few left the potential's cell as it was.", "In our tests the cohesive energies of 22 transition metals missed by 0.4 eV per atom on average, and a compound carries its elements' errors in proportion.", "Without spin–orbit coupling, which lowers free atoms of Tl, Pb, Bi and Po, the cohesive energy is too high.", "The states at the Fermi level are averaged over about 0.1 eV.", "The formation energy is relative to fcc Au, rhombohedral Bi and rhombohedral Sb.", "Our list of phases has no other structure of this formula, so none was compared."], "values": {"formation_energy_eV_per_atom": 0.084, "energy_above_hull_meV_per_atom": 103, "cohesive_energy_eV_per_atom": 3.0, "band_gap_eV": 0.0, "states_at_fermi_level_per_eV_per_atom": 0.23, "unenhanced_sommerfeld_coefficient_mJ_per_K2_per_mol_of_atoms": 0.55, "density_g_per_cm3": 14.6, "volume_Å3_per_atom": 21.21, "magnetic_order": "none", "formation_energy_with_spin_orbit_eV_per_atom": 0.109, "band_gap_with_spin_orbit_eV": 0.0, "states_at_fermi_level_with_spin_orbit_per_eV_per_atom": 0.26, "dimensions_of_bonding": 3, "is_polar": false, "nearest_neighbours_Å": {"Au–Au": 2.82, "Au–Bi": 3.31, "Au–Sb": 3.31}, "neighbours": {"Au": "6 Au at 2.82 Å, 3 Sb at 3.31 Å and 3 Bi at 3.31 Å [icosahedron]", "Bi": "12 Au at 3.31 Å and 4 Sb at 3.46 Å", "Sb": "12 Au at 3.31 Å and 4 Bi at 3.46 Å"}, "lowest_mixture_of_other_formulas": [{"formula": "Au", "share_of_atoms": 0.417}, {"formula": "AuBi", "space_group": "P6_3/mmc", "share_of_atoms": 0.333, "formation_energy_eV_per_atom": -0.012, "structure_is_from": "Alexandria"}, {"formula": "AuSb2", "space_group": "Pa-3", "share_of_atoms": 0.25, "formation_energy_eV_per_atom": -0.059, "structure_is_from": "the Materials Project"}], "energy_above_that_mixture_meV_per_atom": 103}, "structure": {"cell": {"a": 7.984}, "sites": [["Au", "16e", 0.625, 0.625, 0.625], ["Bi", "4a", 0, 0, 0], ["Sb", "4c", 0.25, 0.25, 0.25]], "relaxed_in": "r²SCAN", "before_relaxation": {"source": "a calculated one from the Alexandria database", "space_group": "F-43m", "cell": {"a": 8.049}, "sites": [["Au", "16e", 0.625, 0.625, 0.625], ["Bi", "4a", 0, 0, 0], ["Sb", "4c", 0.25, 0.25, 0.25]]}}, "notes_on_the_results": {"notes": ["No lower state came from starting with parallel or opposed spins.", "Its electrons could fill whole bands, but these overlap the next by at least 1.71 eV."]}, "run_times": {"relaxation_and_ground_state": ["The learned potential PET-MAD, first guess at the structure, which DFT may not use (6 atoms): 13 s on 4 vCPUs (Intel Xeon).", "r²SCAN single point, 8 runs: from 9 s (6 atoms, 432 k-points, light settings) to 55 s (12 atoms, 216 k-points, spin-polarised, light settings) on 4 vCPUs (Intel Xeon), summing to 2.4 min.", "r²SCAN single point (12 atoms, 256 k-points, spin-polarised, light settings): 19 s on 16 vCPUs (Intel Xeon).", "r²SCAN relaxation, 2 runs (6 atoms): 17 s (7×7×7 k-mesh, 3 steps) and 28 s (9×9×9 k-mesh, 4 steps) on 4 vCPUs (Intel Xeon).", "r²SCAN single point with band energies (6 atoms, 7×7×7 k-mesh, bands at 72 k-points): 25 s on 4 vCPUs (Intel Xeon).", "r²SCAN single point with density of states (6 atoms, 5×5×5 k-mesh, 10×10×10 k-mesh for the density of states): 20 s on 4 vCPUs (Intel Xeon).", "r²SCAN+SOC single point with density of states (6 atoms, 5×5×5 k-mesh, 10×10×10 k-mesh for the density of states): 17 s on 16 vCPUs (Intel Xeon).", "Together these used 26 vCPU-minutes."]}}